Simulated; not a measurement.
{"formula": "P", "space_group": "P-3m1", "property": "Seebeck coefficient against doping and temperature", "of": {"carriers": "holes"}, "method": {"name": "Boltzmann equation at a constant relaxation time, on HSE06's bands with spin–orbit coupling, as our own script fitted them to its levels and r²SCAN's", "program": "The DFT code and BoltzTraP2 26.3.1", "known_error": "In our tests on 16 doped crystals with gaps under 1 eV in r²SCAN, it missed 66 measured coefficients by 20 μV/K in the median, and nine in ten by under 70."}, "notes": ["BoltzTraP2 interpolated the bands from 797 k-points that symmetry leaves distinct, and misses further points near the edges by about 1 meV.", "Each mass is that of one parabolic band with as many holes and the same conductivity or Seebeck coefficient. Those are of the holes alone, and count the undoped crystal's own among them.", "While one sign of carrier conducts, the coefficient depends on how the relaxation time changes with energy, and not on its length. The second set of values has scattering in proportion to the density of states, which in doped crystals missed measurements by more, nearly always falling short, and sometimes had the wrong sign.", "The highest power factor is sought among the dopings of 10¹⁷ to 10²¹ per cm³ that give the coefficient the carriers' own sign, and leave the Fermi level within 0.5 eV of the gap.", "Doping only moves the Fermi level in the static crystal's bands, which is crude at 10²¹ per cm³. Phonon drag and polarons are left out, and whether the crystal can be so doped or so heated isn't calculated."], "caution": "Some of these results are doubtful; see the notes after them.", "structure": {"cell": {"a": 3.27, "c": 4.658}, "sites": [["P", "2d", "1/3", "2/3", 0.1317]], "relaxed_in": "r²SCAN+rVV10", "starting_structure": "a calculated one from the Alexandria database"}, "values": {"net_doping_per_cm3": [1e+18, 1e+19, 1e+20, 1e+21], "seebeck_coefficient_microvolt_per_K": {"300 K": [556, 358, 163, 30], "600 K": [613, 423, 227, 58], "900 K": [14, 426, 264, 84]}, "seebeck_coefficient_with_scattering_by_density_of_states_microvolt_per_K": {"300 K": [542, 344, 152, 24], "600 K": [596, 410, 214, 48], "900 K": [32, 413, 250, 70]}, "seebeck_coefficient_by_axis_microvolt_per_K": {"a": {"300 K": [598, 400, 200, 43], "600 K": [603, 466, 267, 81], "900 K": [-468, 319, 304, 113]}, "c": {"300 K": [552, 354, 159, 26], "600 K": [614, 417, 220, 52], "900 K": [452, 448, 257, 76]}}, "conductivity_over_relaxation_time_1e18_per_ohm_m_s": {"300 K": [0.053, 0.53, 5.2, 48], "600 K": [0.052, 0.51, 5.1, 48], "900 K": [0.17, 0.52, 5.0, 47]}, "conductivity_over_relaxation_time_by_axis_1e18_per_ohm_m_s": {"a": {"300 K": [0.0068, 0.069, 0.79, 15], "600 K": [0.0097, 0.094, 1.0, 15], "900 K": [0.12, 0.13, 1.2, 16]}, "c": {"300 K": [0.14, 1.4, 14, 110], "600 K": [0.14, 1.4, 13, 110], "900 K": [0.27, 1.3, 13, 110]}}, "undoped_seebeck_coefficient_microvolt_per_K": {"600 K": -268, "900 K": -201}, "undoped_seebeck_coefficient_with_scattering_by_density_of_states_microvolt_per_K": {"600 K": -338, "900 K": -164}, "undoped_seebeck_coefficient_by_axis_microvolt_per_K": {"a": {"600 K": -747, "900 K": -548}, "c": {"600 K": 479, "900 K": 350}}, "undoped_conductivity_over_relaxation_time_1e18_per_ohm_m_s": {"600 K": 0.0077, "900 K": 0.18}, "undoped_conductivity_over_relaxation_time_by_axis_1e18_per_ohm_m_s": {"a": {"600 K": 0.007, "900 K": 0.16}, "c": {"600 K": 0.009, "900 K": 0.21}}, "undoped_carriers_of_each_sign_per_cm3": {"600 K": 5.1e+16, "900 K": 1.2e+18}, "fermi_level_below_the_valence_band_top_eV": {"300 K": [-0.11, -0.05, 0.02, 0.26], "600 K": [-0.27, -0.15, -0.01, 0.26], "900 K": [-0.39, -0.25, -0.06, 0.25]}, "conductivity_mass_in_electron_masses": {"300 K": [0.53, 0.53, 0.54, 0.59], "600 K": [0.55, 0.55, 0.55, 0.59], "900 K": [0.56, 0.56, 0.56, 0.6]}, "seebeck_mass_in_electron_masses": {"300 K": [1.6, 1.6, 1.5, 0.98], "600 K": [1.4, 1.3, 1.3, 0.99], "900 K": [1.2, 1.2, 1.2, 0.99]}, "highest_power_factor_over_relaxation_time_1e10_W_per_m_K2_s": {"300 K": 14, "600 K": 29, "900 K": 44}, "doping_at_that_power_factor_per_cm3": {"300 K": 1e+20, "600 K": 2e+20, "900 K": 3e+20}, "seebeck_coefficient_at_that_power_factor_microvolt_per_K": {"300 K": 163, "600 K": 163, "900 K": 162}, "gap_of_these_bands_eV": 0.81}, "ground_state": {"method": "r²SCAN+rVV10", "program": "dft", "energy_above_hull_meV_per_atom": 53, "magnetic_order": "none"}, "notes_on_the_results": {"notes": ["The bands are r²SCAN's, corrected by a fit to HSE06's own levels at 108 k-points. Near the edges the fit misses a point that is left out of it by about 1 meV, on average.", "The bands have a gap of 0.81 eV, against a gap of 0.36 eV in r²SCAN with spin–orbit coupling.", "Within 0.3 eV of their top, the valence bands have maxima at A (one valley). Valleys with a barrier of under 15 meV between them count as one.", "The undoped crystal's own electrons and holes change the coefficient by 10 μV/K or more up to 10¹⁹ per cm³ at 900 K, and the second set's often at heavier doping and lower temperature too. Those values hang on the gap, and on giving electrons and holes the same relaxation time.", "The undoped values hang on the gap, and the coefficient above all on the assumption that electrons and holes have the same relaxation time. At 600 K they hold only for a perfect crystal, since a real one's defects can outnumber so few carriers. At 300 K the gap is too wide for the sums to give them.", "The values without an axis are for grains of all orientations side by side. It can conduct under 5% as well in the plane of a and b as it does at best, so the coefficient there is of little use, and a few carriers of the other sign can set it.", "The remaining notes are on the crystal's structure and ground state.", "The crystal's relaxation began in space group C2/m with 2 atoms in the primitive cell, and ended within 0.03 Å of the higher symmetry of space group P-3m1.", "The crystal lies 53 meV per atom above another structure of this formula, in space group P2/c.", "In r²SCAN+rVV10, a gap as narrow as this crystal's is often half the real one, or less."]}, "run_times": {"this_property": ["r²SCAN single point, 2 runs (2 atoms): 4 s (196 k-points) and 7 s (972 k-points) on 4 vCPUs (AMD EPYC).", "r²SCAN single point with band energies, 3 runs (2 atoms, 480 k-points): from 5 s (bands at 76 k-points) to 10 s (bands at 692 k-points) on 4 vCPUs (AMD EPYC), summing to 21 s.", "r²SCAN+SOC single point with band energies, 6 runs (2 atoms, 400 k-points): from 12 s (bands at 8 k-points) to 30 s (bands at 262 k-points) on 4 vCPUs (Intel Xeon), summing to 2.1 min.", "Gaussian-process model of a hybrid's correction to the bands, 3 runs: 1 to 2 s each on 4 vCPUs (AMD EPYC), summing to 5 s.", "HSE06+SOC single point with band energies, 2 runs (2 atoms, 196 k-points, light settings): 26 s (bands at 20 k-points) and 28 s (bands at 28 k-points) on 16 vCPUs (Intel Xeon).", "BoltzTraP2, band interpolation and Boltzmann transport (2 atoms, 2 bands, 797 irreducible k-points): 16 s on 4 vCPUs (AMD EPYC).", "BoltzTraP2, band interpolation and search for valleys (2 atoms, 2 bands, 797 irreducible k-points): 15 s on 4 vCPUs (AMD EPYC).", "Together these used 27 vCPU-minutes."]}}